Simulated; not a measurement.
{"formula": "CaNi2O4", "space_group": "C2/c", "property": "orbital make-up of the electronic states", "method": {"name": "r²SCAN+U (U = 2.4 eV on Ni), with Löwdin's projections of the states", "program": "our DFT code", "known_error": "In our tests on eleven compounds of Cr to Ni, VASP's U, which acts on other orbitals than our DFT code's, gave the d states 1 to 9 points more of the valence edge, in one made the lowest empty state another band's, and moved the d states' centre up by up to 0.4 eV and the anion's p down by up to 0.6 in the five where those were compared, while another choice of orbitals often changes a share by 10 to 60% of itself."}, "notes": ["Our DFT code projects the states on free atoms' orbitals, made orthogonal by Löwdin's method, and our own script averages over energy, so counts and shares are approximate.", "A shell's centre is the mean energy of the middle 80% of its filled states, over all its element's atoms, and its marks are the means around their 10% and 90% points. Its count includes its share of the bonds, so a formally empty shell has one too.", "What a shell has below the lowest energy that is counted, as in the 2s bands of N, O and F, is left out, so its count can be short.", "Energies are from the valence-band top, and states are counted down to −12 eV. A shell may have gaps between its marks, so its centre is a mean and needn't be a level. Weight in a distant band can pull a mark far out, and the centre too.", "The U lowers the filled states of the shell that it acts on and raises the empty ones, so these figures depend on its size.", "The shares of the highest filled and the lowest empty state are means over any states that are degenerate with them. Those within 0.3 eV can differ, since a flatter band nearby can outweigh that state.", "The rest of the states lies in shells that aren't named, such as most elements' outer s, or in no orbital, as between the atoms. Most metals' empty p shells aren't projected on, so their neighbours' counts and shares take in part of that weight.", "The empty d shell of Ca is projected on for the shares, and not for the counts.", "The d shell of Ca is wide enough to take in part of the neighbours' states, so its weight in the filled states can be too high.", "The remaining notes are on the crystal's structure and ground state.", "In our tests on oxides, the gap in r²SCAN with a U missed measured ones by 0.5 eV on average, and was about as often too wide as too narrow.", "r²SCAN+U can choose the wrong magnetic order, or give one to a crystal that really has none."], "caution": "The crystal's structure or ground state is in some doubt; see the notes after the results.", "values": {"filled_shells": {"Ni 3d": {"electrons_per_atom": 8.1, "centre_eV": -3.44, "lower_mark_eV": -5.5, "upper_mark_eV": -1.3}, "O 2p": {"electrons_per_atom": 5.1, "centre_eV": -2.86, "lower_mark_eV": -5.5, "upper_mark_eV": -0.7}}, "shares_within_0.3_eV_of_the_valence_band_top_percent": {"O 2p": 73, "Ni 3d": 23, "Ca 3d": 2, "the rest": 2}, "shares_within_0.3_eV_of_the_conduction_band_bottom_percent": {"O 2p": 52, "Ni 3d": 40, "Ca 3d": 3, "the rest": 6}, "shares_of_the_highest_filled_state_percent": {"O 2p": 74, "Ni 3d": 22, "Ca 3d": 3, "the rest": 1}, "shares_of_the_lowest_empty_state_percent": {"O 2p": 51, "Ni 3d": 39, "Ca 3d": 4, "the rest": 6}}, "structure": {"cell": {"a": 7.713, "b": 8.817, "c": 5.886, "beta": 129.21}, "sites": [["Ca", "4e", 0, 0.3872, 0.25], ["Ni", "4a", 0, 0, 0], ["Ni", "4c", 0.25, 0.25, 0], ["O", "8f", 0.0158, 0.2125, 0.0001], ["O", "8f", 0.2338, 0.0368, 0.9062]], "relaxed_in": "r²SCAN+U (U = 2.4 eV on Ni)", "starting_structure": "a calculated one from the Materials Project"}, "ground_state": {"method": "r²SCAN+U", "program": "our DFT code", "energy_above_hull_meV_per_atom": 83, "magnetic_order": "antiferromagnetic"}, "notes_on_the_results": {"notes": ["The remaining notes are on the crystal's structure and ground state.", "The crystal's relaxation began in space group P-1 with 14 atoms in the primitive cell, and ended within 0.03 Å of the higher symmetry of space group C2/c.", "Another structure of this formula, one from the Materials Project in space group Pnma, lies 74 meV per atom below the crystal.", "The electrons with a U may settle in several states, and this is the lowest that a search found in this cell."]}, "run_times": {"this_property": ["Our DFT code, r²SCAN+U single point with density of states, 2 runs (14 atoms, 150 k-points, 1,452-point k-mesh for the density of states, spin-polarised): 1.9 to 2.0 min each on 16 vCPUs (AMD EPYC).", "Of these, the runs added for the analysis of the shells (methods run: r²SCAN+U) used 30 vCPU-minutes.", "Of these, the runs added for the analysis of the band edges (methods run: r²SCAN+U) used 32 vCPU-minutes.", "A calculation may also rest on runs that weren't added for it."]}}